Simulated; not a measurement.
{"formula": "BaPd2As2", "space_group": "I4/mmm", "property": "band gap", "method": {"name": "HSE06, without phonons or spin–orbit coupling", "program": "dft", "known_error": "In our tests HSE06 closed several narrow gaps, of up to 0.3 eV, and an optical one of 0.75 eV. A zero can also be false where the real crystal has a lower symmetry."}, "values": {"band_gap_eV": 0.0}, "measured": ["Measured on BaPd2As2 (P4/mmm): band gap 0 eV (a metal, no gap)."], "structure": {"cell": {"a": 4.521, "c": 20.771}, "sites": [["Ba", "4e", 0, 0, 0.1239], ["Pd", "4c", 0, 0.5, 0], ["Pd", "4e", 0, 0, 0.3054], ["As", "4d", 0, 0.5, 0.25], ["As", "4e", 0, 0, 0.4337]], "relaxed_in": "r²SCAN", "starting_structure": "a calculated one from the Materials Project"}, "ground_state": {"method": "r²SCAN", "program": "dft", "energy_above_hull_meV_per_atom": 0, "band_gap_eV": 0.0, "magnetic_order": "none"}, "run_times": {"this_property": ["HSE06 single point with band energies (10 atoms, 72 k-points, bands at 8 k-points): 2.4 min on 16 vCPUs (AMD EPYC)."]}}